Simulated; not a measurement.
{"formula": "Hf3Ni2RhAl3", "space_group": "P-62m", "property": "Bader charges", "method": {"name": "r²SCAN, with Bader's analysis of the density", "program": "our DFT code", "known_error": "In our tests on over 100 crystals, our DFT code's and VASP's mean charges of an element differed by 0.01 e in the median, and by about 0.3 e at most, in perchlorates, where our DFT code's match a calculation with all the electrons."}, "notes": ["A Bader charge is not an oxidation state: in a salt it's usually smaller, and in an alloy it also counts how the atoms share the space.", "Our own script averages the atoms' charges, and gives any maximum of the density on a bond between two like atoms of a non-metal or metalloid to those atoms.", "Electrons between the atoms, as in an electride, count as an atom's unless the density has a maximum there.", "The values leave out spin–orbit coupling."], "structure": {"cell": {"a": 6.824, "c": 3.565}, "sites": [["Hf", "3f", 0.4136, 0, 0], ["Ni", "2d", "1/3", "2/3", 0.5], ["Rh", "1a", 0, 0, 0], ["Al", "3g", 0.742, 0, 0.5]], "relaxed_in": "r²SCAN", "starting_structure": "a calculated one from the Open Quantum Materials Database"}, "values": {"mean_charges_e": {"Hf": 1.55, "Ni": -2.42, "Rh": -3.5, "Al": 1.23}, "mean_basin_volumes_Å3": {"Hf": 14.3, "Ni": 22.0, "Rh": 28.6, "Al": 9.4}}, "ground_state": {"method": "r²SCAN", "program": "our DFT code", "energy_above_hull_meV_per_atom": 27, "magnetic_order": "none"}, "run_times": {"this_property": ["Our DFT code, r²SCAN single point with Bader charges (9 atoms, 896 k-points): 49 s on 4 vCPUs (AMD EPYC)."]}}